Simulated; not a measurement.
{"material": "amorphous SiO₂/largely crystalline HfO₂ with an oxide layer of 50% Ce and 50% Po", "family": "dipole layers between amorphous silica and largely crystalline hafnia", "design": {"dopant": "Ce", "codopant": "Po", "share": 50}, "added_cations_1e14_per_cm2": {"Ce": 3.63, "Po": 3.63}, "method": "Learned potentials made this structure. NEP89 quenched the two films, and PET-MAD relaxed them, and then, with every mass set to 25 u, melted the middle of the stack at 5000 K, held it at 3200 K for 4.5 ps, cooled it to 1400 K in 9 ps and then to 100 K, and relaxed it. r²SCAN at 500 eV (PAW, Γ point, dipole correction) then relaxed it for up to 12 steps, towards 0.12 eV/Å. Atoms tagged 0 stayed where the potentials put them, and those tagged 2 moved as one body. The undoped stacks' and crystalline oxides' values were calculated beforehand in the DFT code, with the same PAW files. A threshold shift is the vacuum step of a blank, which is the same stack with a layer of HfO₂, less this stack's.", "check_against_measurements": "This method missed its check: for six elements, differences between mean shifts were 0.32 V off, where 0.25 was allowed and predicting no change gives 0.44. That supports a large change's direction, and not its size. The other quantities are unchecked. No measured shift was compared for Ce. No measured shift was compared for Po.", "limits": "There is no silicon channel, gate metal or fixed charge, and the layer was put at the interface by hand. The potentials have no explicit long-range electrostatics. PET-MAD's energies favour large dipoles more than r²SCAN's do, so it probably exaggerates differences between layers. The slab's free faces can set its gap. The melt's height is fixed by an assumed volume for each oxide, which the added thickness mostly repeats.", "note": "This is one small glass. Its step scatters from glass to glass by 0.6 to 1.2 V, depending on the layer, so only the mean of many is a prediction. A state's shares are as the DFT code divides it among the atoms, and another division would give other shares.", "zero_of_the_shifts": "The blank only adds HfO₂ to HfO₂, which should shift nothing, yet its vacuum step lies 0.26 ± 0.05 V from that of the stack with no layer, for an unknown cause. So the zero of these shifts is unsure by about that much, and those from the blank were mostly more negative than the measured ones.", "threshold_shift_of_all_cells_V": {"mean": -0.741, "standard_error": 0.06, "cells": 122, "mean_from_the_stack_with_no_layer": -0.474}, "r2SCAN": {"vacuum_step_hafnia_less_silica_eV": -1.117, "slab_gap_eV": 1.553, "highest_filled_state_shares": {"Si": 0.0, "O": 0.94, "Hf": 0.06, "Ce": 0.0, "Po": 0.0}, "lowest_empty_state_shares": {"Si": 0.0, "O": 0.05, "Hf": 0.0, "Ce": 0.95, "Po": 0.0}, "threshold_shift_V": -0.356, "largest_force_left_eV_per_angstrom": 0.109, "dopants": {"Ce": {"effective_coordination_number": 5.11, "oxygen_bond_angstrom": 2.23, "share_of_its_oxygens_on_Si": 0.3, "share_of_its_oxygens_on_Hf": 0.61}, "Po": {"effective_coordination_number": 3.83, "oxygen_bond_angstrom": 2.107, "share_of_its_oxygens_on_Si": 0.4, "share_of_its_oxygens_on_Hf": 0.33}}, "Si_O_Si_bridges": 41, "oxygens_on_one_Si": 14, "O_O_bonds": 0}, "structure_from_the_learned_potentials": {"cell_angstrom": [10.5, 10.5, 30.0], "elements": "Si Si O O O O O Si O O Si O O O Si O O O Si O O Si Si O O O O Si O O O O Si O Si O Si O Si O O O O O Si O Si Si Si O O Si Si O O O O O O Si O O O O O Si O Si Si O Si O O O O Hf O Hf Hf Hf O O O O O O Hf Hf Hf O O O Hf Hf Hf O O O O O Hf O O O O Hf Hf O O Hf O Hf O O O Hf Hf O O O Hf Hf O O Hf O Hf Hf O Hf O Hf O O O O O O O O O O O O O O O O O O O Ce Po Ce O O O Ce O Po O O Po O Ce O Po O", "tags": "000111010100000011001001000110110001111011011111100000000101101100010110222122122112112112122112112122221111222212121212121111222122111111112222111111111111111111111111", "positions_angstrom": [[7.484, 8.54, 6.461], [7.099, 0.85, 6.45], [1.597, 6.34, 6.118], [8.444, 9.382, 17.002], [5.625, 5.174, 12.454], [8.235, 7.875, 10.759], [4.735, 9.194, 9.127], [1.357, 7.934, 11.375], [6.748, 2.186, 5.583], [3.933, 4.238, 10.28], [2.865, 2.581, 6.586], [6.34, 3.605, 7.694], [8.898, 7.745, 6.508], [1.711, 3.65, 6.149], [1.023, 4.974, 6.76], [5.766, 0.5, 7.349], [2.306, 1.615, 15.587], [7.431, 2.277, 11.683], [5.43, 6.338, 6.224], [4.28, 2.982, 5.946], [8.267, 10.309, 11.761], [6.027, 9.98, 8.6], [9.657, 0.68, 8.28], [10.005, 2.523, 11.686], [5.428, 6.012, 7.84], [2.886, 7.628, 8.075], [1.308, 4.886, 8.362], [4.064, 1.125, 12.192], [1.125, 6.479, 10.692], [9.919, 5.189, 6.568], [6.621, 0.363, 9.826], [8.629, 4.408, 12.987], [6.574, 5.019, 8.476], [10.076, 2.051, 9.074], [5.82, 3.424, 6.153], [1.65, 3.012, 10.368], [6.994, 0.744, 11.36], [5.629, 0.527, 12.246], [3.066, 2.761, 14.72], [6.456, 7.503, 5.795], [10.16, 10.235, 15.179], [9.99, 4.561, 10.036], [7.07, 8.876, 8.009], [3.682, 2.252, 13.293], [4.992, 5.288, 10.938], [6.382, 4.993, 10.06], [8.691, 2.831, 12.579], [5.548, 0.712, 17.483], [9.094, 9.225, 10.806], [3.097, 2.569, 8.185], [2.08, 8.963, 5.989], [1.762, 10.338, 6.82], [2.645, 7.499, 6.471], [8.332, 1.097, 7.469], [2.472, 10.2, 8.263], [7.482, 9.965, 5.649], [10.321, 6.966, 8.519], [2.489, 8.72, 10.449], [4.007, 6.961, 5.781], [0.444, 5.752, 9.448], [7.913, 6.541, 14.413], [2.395, 1.121, 6.065], [9.419, 10.008, 9.389], [3.858, 1.678, 10.661], [0.201, 0.15, 7.149], [9.241, 6.435, 7.398], [7.943, 5.784, 8.089], [0.048, 3.027, 10.265], [3.154, 8.936, 8.997], [0.051, 8.865, 11.477], [3.15, 2.884, 9.81], [5.884, 4.93, 5.497], [5.705, 4.188, 22.487], [5.707, 7.688, 22.48], [8.232, 0.694, 22.681], [5.519, 4.197, 20.309], [8.23, 7.693, 22.678], [4.448, 0.688, 24.064], [0.272, 0.622, 20.366], [9.698, 4.19, 24.076], [2.978, 7.685, 22.671], [9.563, 9.411, 20.67], [9.413, 7.798, 18.84], [0.458, 0.701, 22.483], [6.842, 7.688, 18.907], [9.601, 5.975, 20.533], [4.45, 4.186, 24.07], [2.882, 2.441, 19.194], [8.144, 9.384, 19.178], [5.738, 2.44, 24.444], [4.365, 9.326, 20.29], [0.454, 4.188, 22.493], [9.698, 7.691, 24.065], [0.865, 0.779, 16.618], [0.188, 4.208, 20.381], [3.299, 2.434, 24.499], [6.86, 9.489, 20.876], [1.338, 1.214, 18.561], [0.49, 9.443, 24.427], [1.621, 4.09, 18.898], [1.867, 9.439, 22.96], [0.456, 7.687, 22.482], [2.982, 0.691, 22.674], [3.3, 9.436, 24.485], [4.339, 6.125, 19.992], [5.305, 0.533, 20.416], [2.664, 5.81, 18.857], [9.36, 4.236, 18.737], [8.549, 5.946, 24.498], [9.702, 0.692, 24.067], [5.709, 0.698, 22.485], [1.862, 2.438, 22.973], [4.309, 2.389, 20.634], [5.738, 9.439, 24.432], [9.65, 2.447, 20.559], [7.114, 5.941, 22.969], [5.56, 4.168, 16.847], [8.23, 4.191, 22.69], [5.594, 10.134, 16.326], [3.3, 5.941, 24.496], [0.386, 7.755, 20.368], [7.117, 9.443, 22.968], [6.577, 0.316, 18.772], [8.86, 2.147, 14.033], [5.522, 7.721, 20.414], [1.238, 9.409, 17.007], [4.447, 7.686, 24.059], [1.862, 5.935, 22.972], [8.551, 9.442, 24.496], [8.224, 6.016, 19.012], [0.489, 5.943, 24.444], [7.114, 2.442, 22.975], [1.931, 3.955, 14.509], [6.828, 2.538, 20.672], [1.54, 9.47, 20.822], [9.276, 0.576, 18.905], [9.477, 1.863, 16.634], [5.639, 6.126, 16.368], [4.218, 0.983, 18.423], [7.36, 4.041, 15.894], [8.55, 2.441, 24.503], [5.738, 5.94, 24.436], [0.49, 2.438, 24.446], [2.979, 4.187, 22.687], [1.665, 2.375, 20.857], [6.338, 8.028, 13.089], [8.828, 6.183, 16.982], [3.251, 10.288, 12.519], [1.658, 5.911, 20.82], [4.268, 3.447, 15.546], [6.249, 2.151, 17.148], [4.219, 8.396, 12.403], [7.486, 6.385, 12.364], [9.072, 4.745, 15.305], [4.219, 3.965, 18.568], [2.899, 5.78, 16.838], [1.372, 7.277, 18.632], [10.259, 8.015, 16.732], [4.483, 6.817, 10.877], [2.465, 5.95, 14.894], [2.13, 7.642, 12.762], [6.744, 4.469, 18.666], [6.12, 7.837, 15.413], [6.825, 5.866, 20.833], [8.198, 2.445, 18.841], [4.239, 7.825, 14.636], [8.37, 0.596, 15.446], [0.514, 6.34, 15.282]]}, "structure_after_r2SCAN": {"cell_angstrom": [10.5, 10.5, 30.0], "elements": "Si Si O O O O O Si O O Si O O O Si O O O Si O O Si Si O O O O Si O O O O Si O Si O Si O Si O O O O O Si O Si Si Si O O Si Si O O O O O O Si O O O O O Si O Si Si O Si O O O O Hf O Hf Hf Hf O O O O O O Hf Hf Hf O O O Hf Hf Hf O O O O O Hf O O O O Hf Hf O O Hf O Hf O O O Hf Hf O O O Hf Hf O O Hf O Hf Hf O Hf O Hf O O O O O O O O O O O O O O O O O O O Ce Po Ce O O O Ce O Po O O Po O Ce O Po O", "tags": "000111010100000011001001000110110001111011011111100000000101101100010110222122122112112112122112112122221111222212121212121111222122111111112222111111111111111111111111", "positions_angstrom": [[7.484, 8.54, 6.461], [7.099, 0.85, 6.45], [1.597, 6.34, 6.118], [8.546, 9.135, 16.615], [5.646, 5.135, 12.464], [8.304, 7.847, 10.773], [4.735, 9.194, 9.127], [1.384, 7.926, 11.375], [6.748, 2.186, 5.583], [3.995, 4.133, 10.315], [2.865, 2.581, 6.586], [6.34, 3.605, 7.694], [8.898, 7.745, 6.508], [1.711, 3.65, 6.149], [1.023, 4.974, 6.76], [5.766, 0.5, 7.349], [2.438, 1.391, 15.371], [7.456, 2.253, 11.534], [5.43, 6.338, 6.224], [4.28, 2.982, 5.946], [8.281, 10.276, 11.774], [6.027, 9.98, 8.6], [9.657, 0.68, 8.28], [10.067, 2.439, 11.637], [5.428, 6.012, 7.84], [2.886, 7.628, 8.075], [1.308, 4.886, 8.362], [4.091, 1.022, 12.066], [1.118, 6.476, 10.692], [9.919, 5.189, 6.568], [6.664, 0.334, 9.8], [8.668, 4.351, 12.789], [6.574, 5.019, 8.476], [10.076, 2.051, 9.074], [5.82, 3.424, 6.153], [1.696, 2.992, 10.368], [7.022, 0.706, 11.321], [5.666, 0.493, 12.201], [3.054, 2.615, 14.512], [6.456, 7.503, 5.795], [10.293, 10.108, 14.746], [10.02, 4.542, 10.046], [7.07, 8.876, 8.009], [3.667, 2.206, 13.065], [5.021, 5.218, 10.954], [6.408, 4.978, 10.061], [8.712, 2.77, 12.436], [5.629, 0.41, 17.138], [9.136, 9.212, 10.808], [3.097, 2.569, 8.185], [2.08, 8.963, 5.989], [1.762, 10.338, 6.82], [2.645, 7.499, 6.471], [8.332, 1.097, 7.469], [2.472, 10.2, 8.263], [7.482, 9.965, 5.649], [10.321, 6.966, 8.519], [2.506, 8.695, 10.445], [4.007, 6.961, 5.781], [0.446, 5.75, 9.445], [8.066, 6.429, 14.274], [2.395, 1.121, 6.065], [9.432, 10.008, 9.396], [3.88, 1.534, 10.527], [0.201, 0.15, 7.149], [9.241, 6.435, 7.398], [7.943, 5.784, 8.089], [0.102, 3.011, 10.242], [3.154, 8.936, 8.997], [0.089, 8.872, 11.488], [3.185, 2.821, 9.796], [5.884, 4.93, 5.497], [5.838, 3.875, 22.126], [5.84, 7.375, 22.12], [8.365, 0.381, 22.321], [5.623, 3.881, 19.973], [8.362, 7.38, 22.318], [4.581, 0.375, 23.704], [0.388, 0.311, 20.016], [9.831, 3.877, 23.716], [3.111, 7.372, 22.311], [9.666, 9.112, 20.335], [9.49, 7.498, 18.526], [0.59, 0.388, 22.122], [6.929, 7.396, 18.52], [9.711, 5.667, 20.221], [4.582, 3.873, 23.709], [2.98, 2.147, 18.843], [8.25, 9.091, 18.828], [5.871, 2.127, 24.084], [4.491, 9.035, 19.929], [0.587, 3.875, 22.133], [9.831, 7.378, 23.705], [0.96, 0.497, 16.288], [0.306, 3.902, 20.029], [3.432, 2.121, 24.138], [6.98, 9.188, 20.507], [1.451, 0.907, 18.223], [0.623, 9.13, 24.067], [1.727, 3.792, 18.531], [1.999, 9.126, 22.6], [0.589, 7.374, 22.122], [3.115, 0.378, 22.313], [3.432, 9.123, 24.125], [4.462, 5.826, 19.65], [5.424, 0.246, 20.073], [2.763, 5.522, 18.534], [9.472, 3.954, 18.401], [8.681, 5.633, 24.137], [9.834, 0.379, 23.707], [5.842, 0.385, 22.124], [1.995, 2.125, 22.612], [4.412, 2.093, 20.29], [5.87, 9.126, 24.071], [9.761, 2.142, 20.19], [7.247, 5.628, 22.609], [5.677, 3.888, 16.552], [8.362, 3.878, 22.33], [5.627, 9.78, 16.019], [3.432, 5.628, 24.135], [0.48, 7.464, 20.031], [7.25, 9.13, 22.608], [6.682, 0.027, 18.398], [8.839, 2.087, 13.885], [5.631, 7.426, 20.057], [1.328, 9.126, 16.631], [4.58, 7.372, 23.699], [1.995, 5.622, 22.612], [8.684, 9.128, 24.136], [8.327, 5.706, 18.724], [0.621, 5.63, 24.083], [7.247, 2.129, 22.614], [1.86, 3.733, 14.335], [6.935, 2.202, 20.306], [1.655, 9.164, 20.452], [9.401, 0.254, 18.552], [9.587, 1.606, 16.359], [5.696, 5.841, 16.201], [4.319, 0.698, 18.077], [7.479, 3.803, 15.642], [8.683, 2.128, 24.143], [5.871, 5.626, 24.076], [0.623, 2.125, 24.086], [3.111, 3.874, 22.327], [1.776, 2.076, 20.497], [6.416, 7.972, 13.074], [8.965, 5.911, 16.698], [3.3, 10.197, 12.462], [1.778, 5.596, 20.456], [4.253, 3.368, 15.274], [6.318, 1.82, 16.708], [4.263, 8.292, 12.419], [7.525, 6.335, 12.294], [9.214, 4.492, 15.065], [4.315, 3.681, 18.234], [2.902, 5.6, 16.526], [1.442, 6.982, 18.293], [10.383, 7.684, 16.436], [4.473, 6.734, 10.87], [2.562, 5.695, 14.596], [2.156, 7.594, 12.748], [6.86, 4.129, 18.351], [6.178, 7.611, 15.35], [6.952, 5.57, 20.468], [8.317, 2.138, 18.483], [4.294, 7.563, 14.556], [8.508, 0.358, 15.13], [0.616, 6.122, 14.927]]}, "run_times": ["melt and quench of 2 cells with the learned potential PET-MAD, 64 runs (168 atoms): 2,161 to 6,933 s each on 4 vCPUs (AMD EPYC, Intel Xeon).", "r²SCAN relaxation, 127 runs (168 atoms): 713 to 6,654 s each on 16 vCPUs (AMD EPYC, Intel Xeon).", "HSE06 single point, 4 runs (168 atoms): 959 to 1,657 s each on 16 vCPUs (AMD EPYC, Intel Xeon).", "r²SCAN relaxation, with no result as it passed its time limit: 21,604 s on 16 vCPUs (Intel Xeon)."]}